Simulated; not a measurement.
{"formula": "La4SnBiO", "space_group": "Cmcm", "property": "magnetic ground state among collinear orders", "method": {"name": "r²SCAN+rVV10", "program": "dft", "known_error": "On metals with no moment on V to Ni or in an f shell in our tests, it told rightly whether a magnet has a net moment or is an antiferromagnet in 4 of 7, gave moments to 7 of 18 that have no magnetic order, and made weak magnets' moments several times too large. Its competing phases and elements may have used any of our builds. Put on one zero, their energies agreed within 0.13 meV per atom in nine of ten, but about one magnetic run in fifty ended in another state."}, "notes": ["The moments are spins alone, and a site's is that within a sphere whose radius is about 0.4 of its atom's shortest bond.", "A label such as La1 counts that element's sites, in the structure's order.", "The values with spin–orbit coupling rest on a further run, with no atom moved and the spins started along c. All the others leave it out.", "The polarisation is averaged over about 0.1 eV.", "r²SCAN+rVV10 can give a metal moments that are too large, or that the real one lacks, and can choose the wrong order."], "caution": "Some of these results are doubtful; see the notes after them.", "structure": {"cell": {"a": 6.743, "b": 18.399, "c": 6.693}, "sites": [["La", "4c", 0, 0.0656, 0.25], ["La", "4c", 0, 0.4213, 0.25], ["La", "8d", 0.25, 0.25, 0], ["Sn", "4c", 0, 0.886, 0.25], ["Bi", "4c", 0, 0.611, 0.25], ["O", "4c", 0, 0.2925, 0.25]], "relaxed_in": "r²SCAN+rVV10", "starting_structure": "a calculated one from the Alexandria database"}, "values": {"magnetic_order": "ferromagnetic", "kind_of_order_is_decided_in_this_method": true, "net_moment_μB_per_formula_unit": 2.09, "magnetisation_T": 0.12, "site_moments_μB": {"La1": 0.28, "La2": 0.07, "La3": 0.12, "Sn": -0.05, "Bi": -0.03, "O": 0.03}, "spin_polarisation_at_fermi_level_percent": 29, "with_spin_orbit": {"sizes_of_spin_moments_μB": {"La": {"from": 0.07, "to": 0.27}}, "net_spin_moment_μB_per_formula_unit": 1.92}, "without_it_on_the_same_k_points": {"sizes_of_spin_moments_μB": {"La": {"from": 0.07, "to": 0.27}}, "net_spin_moment_μB_per_formula_unit": 1.9}, "list_of_orders": [{"order": "parallel spins", "energy_meV_per_magnetic_atom": 0}, {"order": "spins opposed in none of the La1–La1 pairs at 4.13 Å, none at 6.74 Å and all at 8.28 Å", "energy_meV_per_magnetic_atom": 22}, {"order": "spins opposed in none of the La1–La1 pairs at 4.13 Å, half at 6.74 Å and 1/4 at 8.28 Å", "energy_meV_per_magnetic_atom": 35}, {"order": "spins opposed in none of the La1–La1 pairs at 4.13 Å, all at 6.74 Å and half at 8.28 Å", "energy_meV_per_magnetic_atom": 66}]}, "ground_state": {"method": "r²SCAN+rVV10", "program": "dft", "energy_above_hull_meV_per_atom": 37}, "notes_on_the_results": {"notes": ["By their coarse meshes of k-points, the list's energies can be several meV off.", "This is the lowest state found from ten collinear starts. The list's distances and energies, per magnetic atom, are from rougher runs with fewer k-points, on the structure relaxed from parallel spins. With the two compared states relaxed and with the full k-points, the best other state lies 15.5 meV per magnetic atom higher. Most of the moment lies outside the spheres of the atoms that count as magnetic, so these energies aren't couplings between those atoms' spins. The list leaves out further states, from +81 up. The atoms that count as magnetic here are 1/4 of the La."]}}